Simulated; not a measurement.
{"formula": "K3HgI3", "space_group": "R-3", "property": "relaxed structure and formation energy", "method": {"name": "r²SCAN+rVV10", "program": "our DFT code"}, "notes": ["A learned potential took the relaxation's first steps, and DFT finished it. No distortion of lower symmetry was looked for, except any that an order of spins or orbitals brings, so the crystal may be unstable against one.", "The values with spin–orbit coupling rest on a further run, with no atom moved. All the others leave it out. In our tests on six compounds, our DFT code and VASP differed by 0.01 eV per atom on average in the coupling's effect on the formation energy.", "The hull is built from a list of measured and predicted phases of these elements, in the same method. Most of those were relaxed by a learned potential and then loosely by DFT, which in a few left the potential's cell as it was.", "The formation energy is relative to bcc K, solid Hg and solid I₂.", "Our list of phases has no other structure of this formula, so none was compared.", "The gap in r²SCAN+rVV10 is typically 20 to 30% too narrow, by our tests.", "With spin–orbit coupling a gap in r²SCAN+rVV10 is usually too narrow, so it needn't be nearer the real one than the gap without."], "structure": {"cell": {"a": 10.382, "c": 20.922}, "sites": [["K", "18f", 0.0043, 0.3287, 0.2514], ["Hg", "6c", 0, 0, 0.3321], ["I", "18f", 0.0048, 0.3278, 0.0852]], "relaxed_in": "r²SCAN+rVV10", "before_relaxation": {"source": "a calculated one from the Alexandria database", "space_group": "R-3", "cell": {"a": 10.648, "c": 21.366}, "sites": [["K", "18f", 0.0019, 0.3305, 0.2506], ["Hg", "6c", 0, 0, 0.334], ["I", "18f", 0.0026, 0.3288, 0.0848]]}}, "values": {"formation_energy_eV_per_atom": -1.338, "energy_above_hull_meV_per_atom": 114, "cohesive_energy_eV_per_atom": 2.46, "band_gap_eV": 3.74, "gap_is_direct": false, "least_direct_gap_eV": 3.87, "density_g_per_cm3": 3.56, "volume_Å3_per_atom": 46.5, "magnetic_order": "none", "formation_energy_with_spin_orbit_eV_per_atom": -1.314, "band_gap_with_spin_orbit_eV": 3.55, "least_direct_gap_with_spin_orbit_eV": 3.66, "dimensions_of_bonding": 3, "is_polar": false, "nearest_neighbours_Å": {"K–I": 3.45, "K–Hg": 3.79}, "neighbours": {"K": "5 I at 3.45 to 3.50 Å and 2 Hg at 3.79 and 3.88 Å [KI₅ trigonal bipyramid]", "Hg": "6 K (3 at 3.79 and 3 at 3.88 Å)", "I": "5 K at 3.45 to 3.50 Å"}, "lowest_mixture_of_other_formulas": [{"formula": "KI", "space_group": "Fm-3m", "share_of_atoms": 0.857, "formation_energy_eV_per_atom": -1.693, "structure_is_from": "the Materials Project"}, {"formula": "Hg", "share_of_atoms": 0.143}], "energy_above_that_mixture_meV_per_atom": 114}, "notes_on_the_results": {"notes": ["No moments survive from a start with parallel spins.", "The band gap is indirect, from Γ to the zone-boundary point k = (0, 0, 1.5). The least direct gap lies at a point near k = (0, 0, 1.3). Here k is in the reciprocal axes of the conventional cell."], "on_the_method": {"known_error": "On compounds with a large volume per atom in our tests, it missed measured formation enthalpies by 0.06 eV per atom and volumes by 1.7% on average. Its competing phases and elements may have used any of our builds. Put on one zero, their energies agreed within 0.13 meV per atom in nine of ten, but about one magnetic run in fifty ended in another state."}}, "run_times": {"relaxation_and_ground_state": ["The learned potential PET-MAD, first guess at the structure, which DFT may not use (14 atoms): 12 s on 4 vCPUs (AMD EPYC).", "Our DFT code, r²SCAN+rVV10 single point (14 atoms, 3×3×3 k-mesh, spin-polarised): 12 s on 16 vCPUs (Intel Xeon).", "Our DFT code, r²SCAN+rVV10 single point (14 atoms, 16 k-points): 19 s on 4 vCPUs (Intel Xeon).", "Our DFT code, r²SCAN+rVV10 relaxation, 2 runs (14 atoms): 15 s (3×3×3 k-mesh, 6 steps) and 15 s (4×4×4 k-mesh, 2 steps) on 16 vCPUs (Intel Xeon).", "Our DFT code, r²SCAN+rVV10 single point with band energies, 2 runs (14 atoms, 3×3×3 k-mesh): 8 s (bands at 14 k-points) and 45 s (bands at 28 k-points) on 16 vCPUs (Intel Xeon).", "Our DFT code, r²SCAN+rVV10+SOC single point with band energies, 2 runs (14 atoms, 16 k-points): 17 s (bands at 11 k-points) and 39 s (with a search for the band edges over many further k-points) on 16 vCPUs (Intel Xeon).", "Together these used 42 vCPU-minutes."]}}